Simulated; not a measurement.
{"formula": "Ag2BeSnSe4", "space_group": "I-4", "property": "point defect", "of": {"defect": "Se vacancy"}, "method": {"name": "HSE06 supercell at one k-point, with the atoms held where r²SCAN+rVV10 left them after a search in PBEsol, and corrected for its size", "program": "VASP 6.6.1, with our DFT code for the band gap and the permittivities, our DFT code for the step to the valence-band top, and pydefect 0.10.1 for the correction", "known_error": "Seven anion vacancies' levels were 0.5 eV from measured ones on average. Any check of this hybrid's levels against measurement, here or in the notes, used r²SCAN's step from the supercell's highest filled level to the valence-band top. None was repeated with the hybrid's own step, which is used here. That step is calculated in our DFT code, and is taken to be the same in VASP."}, "notes": ["Charges from +2 to 0 were calculated, in a supercell of 48 atoms whose images lie 10.9 Å apart. There, at one mean-value k-point, away from Γ, VASP relaxed seven defect structures with PBEsol, and then, with r²SCAN+rVV10, the best at each charge that the defect held. A relaxation stops, often at its first step in the second functional, once it is predicted to gain under 4 meV more in the first or 8 meV in the second, and that gain is counted. One that runs out of steps may have up to 50 meV left. The size correction (after Kumagai and Oba) uses a static permittivity of 10.9 to 11.1 by axis.", "The remaining notes are on the crystal's structure and ground state.", "r²SCAN+rVV10 puts Cu's and Ag's filled d levels too high, so such a compound's gap is typically 0.6 to 1.1 eV too narrow, and can close."], "caution": "Some of these results are doubtful; see the notes after them.", "structure": {"cell": {"a": 5.965, "c": 10.844}, "sites": [["Ag", "2a", 0, 0, 0], ["Ag", "2c", 0, 0.5, 0.25], ["Be", "2b", 0, 0, 0.5], ["Sn", "2d", 0, 0.5, 0.75], ["Se", "8g", 0.2159, 0.227, 0.6127]], "relaxed_in": "r²SCAN+rVV10", "starting_structure": "a calculated one from the Alexandria database"}, "values": {"host_band_gap_eV": 1.43, "stable_charges": [1, 0], "further_charges_may_be_stable": true, "transition_levels": [{"charges": "+1/0", "above_valence_band_eV": 0.07, "below_conduction_band_eV": 1.36}]}, "ground_state": {"method": "r²SCAN+rVV10", "program": "our DFT code", "energy_above_hull_meV_per_atom": 15, "magnetic_order": "none"}, "notes_on_the_results": {"notes": ["VASP then ran HSE06 on three of the defect's structures and on the perfect cell, with the atoms held. Those are the states that were stable in r²SCAN or might become so, and the hybrid hasn't tested any other charge. The valence-band top is the perfect cell's highest level, moved by HSE06's own step from its k-point to the true top, and the gap of 1.4 eV is HSE06's by our DFT code. These values leave out spin–orbit coupling, which narrows the ground state's gap by 0.04 eV. The step from the perfect cell's highest filled level to the valence-band top is 0.19 eV, by two HSE06 runs in our DFT code on r²SCAN+rVV10's structures: the perfect supercell at its one k-point, and the crystal's own cell on a k-mesh. Having only one k-point shifts that level, usually downwards through the exact exchange, and counting the step from it cancels that error.", "As the Fermi level rises through the gap, the defect's charge goes from +1 to 0. (+1/0) lies 0.07 eV above the valence-band top and 1.36 eV below the conduction-band bottom. No negative state was found to be stable in the gap.", "Counting from the valence-band top, the study from r²SCAN+rVV10's energies, in the same gap, has no level in the gap.", "At a charge of +1, with one unpaired electron and 54% of the atoms' spin on one Sn and two Se, its nearest Be (at first 2.23 Å away) moves about 0.65 Å outwards, its nearest Sn (at first 2.56 Å away) moves about 0.35 Å inwards, and its 2 nearest Ag (at first 2.64 Å away) move about 0.55 Å outwards. At a charge of 0, its nearest Be (at first 2.23 Å away) moves about 0.7 Å outwards, its nearest Sn (at first 2.56 Å away) moves about 0.5 Å inwards, and its 2 nearest Ag (at first 2.64 Å away) move about 0.7 Å inwards.", "No run was made at a negative charge, since the search stops where PBEsol shows no level of the defect's own for more electrons, so such a state isn't ruled out. Not every starting structure settled in the search for a distortion that traps an electron at a charge of +2, so a lower state at a charge of +1 may have been missed.", "The level (+1/0) lies so near the valence-band top that the charge +1 may not be stable."]}, "run_times": {"this_property": ["Our DFT code, r²SCAN single point, 2 runs (8 atoms): 10 s (4×4×4 k-mesh) and 19 s (200 k-points) on 4 vCPUs (AMD EPYC).", "Our DFT code, r²SCAN single point with band energies, 3 runs (8 atoms): from 12 s (5×5×5 k-mesh, bands at 4 k-points) to 32 s (128 k-points, bands at 97 k-points) on 4 vCPUs (AMD EPYC), summing to 59 s.", "Our DFT code, HSE06 single point with band energies (8 atoms, 75 k-points, bands at 2 k-points): 68 s on 16 vCPUs (AMD EPYC).", "Our DFT code, r²SCAN DFPT Γ-point phonons, permittivity and Born charges with their ground state (8 atoms, 128 k-points, 9×9×9 k-mesh for the density and further k-points of its own for the field's response): 1.9 min on 16 vCPUs (AMD EPYC).", "pydefect, finite-size charge corrections, 8 runs: 2 to 3 s each on 4 vCPUs, summing to 17 s.", "Our DFT code, HSE06 single point of the perfect supercell for the step to the valence-band top (48 atoms, 1 k-point): 16 s on 16 vCPUs (Intel Xeon).", "Our DFT code, HSE06 single point with band edges for the step to the valence-band top (8 atoms, 125 k-points): 14 s on 16 vCPUs (Intel Xeon).", "Its runs, timed or not, include those on the perfect crystal, and the semilocal search for the defect's structures."]}}